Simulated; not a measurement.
{"formula": "WNi4", "space_group": "I4/m", "property": "surface energy and work function", "of": {"face": "(1 2 1)", "termination": "WNi4, with WNi4 at 2.06 Å beneath it as cut"}, "method": {"name": "r²SCAN on a slab", "program": "dft", "known_error": "In our r²SCAN tests, work functions were 0.2 eV too low on average and up to 0.7 (37 faces of 16 crystals), and five elements' mean surface energies within 21% of measurement; compounds' are untested."}, "notes": ["The slab has no spin, so any moment that Ni would take up at the face is left out.", "The surface stress is rough: in our test on one face of a metal, it went from 0.8 to 1.9 N/m with the mesh and the thickness.", "The cut breaks 32.7 Ni–Ni (2.51 to 2.55 Å) and 21.8 W–Ni (2.52 to 2.54 Å) bonds per nm², for the two new faces together.", "The slab is bare and stoichiometric. A learned potential (PET-OMat) chose its cut and starting positions, from which r²SCAN relaxed it. A reconstruction may have been missed, and no other thickness was tried.", "The values leave out spin–orbit coupling."], "structure": {"cell": {"a": 5.685, "c": 3.514}, "sites": [["W", "2a", 0, 0, 0], ["Ni", "8h", 0.1989, 0.4006, 0]], "relaxed_in": "r²SCAN", "starting_structure": "a measured one from the Crystallography Open Database", "slab": {"atoms": 30, "thickness_A": 12.4, "surface_cell": {"a": 4.39, "b": 6.63, "gamma": 71.4}}}, "values": {"surface_energy_J_per_m2": 2.63, "work_function_eV": 5.11, "tensile_surface_stress_averaged_over_directions_N_per_m": 3.0, "outer_atoms_move_out_from_slab_middle_A": {"Ni": -0.02, "W": -0.12}}, "ground_state": {"method": "r²SCAN", "program": "dft", "energy_above_hull_meV_per_atom": 0, "magnetic_order": "none"}, "run_times": {"this_property": ["The learned potential PET-OMat, first guess at the structure, which DFT may not use (5 atoms): 10 s on 4 vCPUs (AMD EPYC).", "The learned potential PET-OMat, screening and relaxations of candidate slabs, 3 runs (at most 112 atoms): from 21 s (1 face) to 61 s (15 faces) on 16 vCPUs (Intel Xeon), summing to 1.8 min.", "r²SCAN relaxation in a fixed cell, 3 runs (cell with vacuum, 4 steps): from 81 s (20 atoms, 121 k-points) to 3.5 min (30 atoms, 54 k-points) on 16 vCPUs (AMD EPYC), summing to 7.5 min.", "r²SCAN single point, 4 runs: from 24 s (5 atoms, 4,352 k-points) to 1.7 min (30 atoms, 117 k-points, cell with vacuum) on 16 vCPUs (AMD EPYC), summing to 4.4 min.", "r²SCAN single point, 2 runs (5 atoms): 90 s (3,718 k-points) and 1.7 min (3,744 k-points) on 4 vCPUs (AMD EPYC).", "Together these used 3.9 vCPU-hours.", "These runs were for 3 cuts of its faces together."]}}